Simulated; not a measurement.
{"formula": "Ba2V4Te3O18", "space_group": "C2/c", "property": "spin–orbit splittings at the band edges", "method": {"name": "r²SCAN with spin–orbit coupling", "program": "dft", "known_error": "In our tests on 11 semiconductors with no atom heavier than tellurium, r²SCAN's split-off energies were typically 5% under the measured ones (in Carrier and Wei, arXiv:cond-mat/0403409), while its gaps are usually too narrow, and its spin splittings have had only one test against measurement (Sakano et al., arXiv:1205.3005)."}, "notes": ["The bands, and so the gap, were made self-consistent with spin–orbit coupling, with no atom moved.", "The crystal has an inversion, which with time reversal keeps every level twofold, so no band's spins are split.", "Coordinates of k are in the reciprocal axes of the conventional cell.", "The remaining notes are on the crystal's structure and ground state.", "In our tests on thirteen oxides of pentavalent V, the gap in r²SCAN was from 13% narrower than the measured one to 30% wider, and more often wider."], "values": {"r²SCAN_gap_without_the_coupling_eV": 3.2, "r²SCAN_gap_with_the_coupling_eV": 3.19, "valence_top_at": "zone-boundary point k = (0.5, 0.5, 0)", "conduction_bottom_at": "near k = (0, 0.17, 0)", "valence_spin_splitting_meV": 0, "valence_spin_splitting_coefficient_α_eV_Å": 0, "conduction_spin_splitting_meV": 0, "conduction_spin_splitting_coefficient_α_eV_Å": 0}, "structure": {"cell": {"a": 19.897, "b": 5.672, "c": 14.824, "beta": 99.09}, "sites": [["Ba", "8f", 0.1648, 0.0761, 0.2937], ["V", "8f", 0.0169, 0.1014, 0.101], ["V", "8f", 0.2264, 0.0269, 0.0881], ["Te", "4e", 0, 0.635, 0.25], ["Te", "8f", 0.1102, 0.3965, 0.9681], ["O", "8f", 0.0264, 0.1814, 0.9822], ["O", "8f", 0.0442, 0.1438, 0.6848], ["O", "8f", 0.054, 0.2205, 0.3764], ["O", "8f", 0.0793, 0.278, 0.1483], ["O", "8f", 0.0909, 0.3157, 0.843], ["O", "8f", 0.167, 0.1209, 0.9872], ["O", "8f", 0.1962, 0.1863, 0.6443], ["O", "8f", 0.1942, 0.4258, 0.4359], ["O", "8f", 0.2371, 0.252, 0.1593]], "relaxed_in": "r²SCAN", "starting_structure": "a measured one from the Crystallography Open Database"}, "ground_state": {"method": "r²SCAN", "program": "dft", "energy_above_hull_meV_per_atom": 0, "magnetic_order": "none"}, "notes_on_the_results": {"notes": ["Without the coupling, neither edge is a threefold level that lies clear of the other bands, so no split-off energy is given."]}, "run_times": {"this_property": ["r²SCAN+SOC single point with band energies (54 atoms, 15 k-points, with a search for the band edges over many further k-points): 58 s on 16 vCPUs (AMD EPYC)."]}}